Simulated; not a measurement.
{"formula": "AgIn2SbTe2", "space_group": "Cmc2_1", "property": "Seebeck coefficient against doping and temperature", "of": {"carriers": "electrons"}, "method": {"name": "Boltzmann equation at a constant relaxation time, on HSE06's bands with spin–orbit coupling, as our own script fitted them to its levels and r²SCAN's", "program": "The DFT code and BoltzTraP2 26.3.1", "known_error": "In our tests on 16 doped crystals with gaps under 1 eV in r²SCAN, it missed 66 measured coefficients by 20 μV/K in the median, and nine in ten by under 70."}, "notes": ["BoltzTraP2 interpolated the bands from 243 k-points that symmetry leaves distinct, and misses further points near the edges by about 2 meV.", "The undoped values hang on the gap, and the coefficient above all on the assumption that electrons and holes have the same relaxation time. At 300 K they hold only for a perfect crystal, since a real one's defects can outnumber so few carriers.", "Each mass is that of one parabolic band with as many electrons and the same conductivity or Seebeck coefficient. Those are of the electrons alone, and count the undoped crystal's own among them.", "The values without an axis are for grains of all orientations side by side.", "While one sign of carrier conducts, the coefficient depends on how the relaxation time changes with energy, and not on its length. The second set of values has scattering in proportion to the density of states, which in doped crystals missed measurements by more, nearly always falling short, and sometimes had the wrong sign.", "Doping only moves the Fermi level in the static crystal's bands, which is crude at 10²¹ per cm³. Phonon drag and polarons are left out, and whether the crystal can be so doped or so heated isn't calculated.", "The remaining notes are on the crystal's structure and ground state.", "r²SCAN+rVV10 puts Cu's and Ag's filled d levels too high, so such a compound's gap is typically 0.6 to 1.1 eV too narrow, and can close."], "caution": "Some of these results are doubtful; see the notes after them.", "structure": {"cell": {"a": 13.727, "b": 7.895, "c": 7.571}, "sites": [["Ag", "4a", 0, 0.1789, 0], ["In", "8b", 0.154, 0.3202, 0.4859], ["Sb", "4a", 0, 0.1376, 0.3532], ["Te", "8b", 0.168, 0.3369, 0.8666]], "relaxed_in": "r²SCAN+rVV10", "starting_structure": "a calculated one from the Alexandria database"}, "values": {"net_doping_per_cm3": [1e+18, 1e+19, 1e+20, 1e+21], "seebeck_coefficient_microvolt_per_K": {"300 K": [-165, -54, null, null], "600 K": [-238, -106, -97, null], "900 K": [-183, -170, -138, null]}, "seebeck_coefficient_with_scattering_by_density_of_states_microvolt_per_K": {"300 K": [-118, -17, null, null], "600 K": [-186, -43, 53, null], "900 K": [-174, -79, 29, null]}, "seebeck_coefficient_by_axis_microvolt_per_K": {"a": {"300 K": [-170, -54, null, null], "600 K": [-253, -108, -107, null], "900 K": [-258, -180, -154, null]}, "b": {"300 K": [-171, -54, null, null], "600 K": [-246, -109, -114, null], "900 K": [-213, -182, -159, null]}, "c": {"300 K": [-160, -54, null, null], "600 K": [-228, -104, -78, null], "900 K": [-141, -158, -114, null]}}, "conductivity_over_relaxation_time_1e18_per_ohm_m_s": {"300 K": [0.37, 2.8, null, null], "600 K": [0.34, 2.6, 12, null], "900 K": [0.68, 2.1, 10, null]}, "conductivity_over_relaxation_time_by_axis_1e18_per_ohm_m_s": {"a": {"300 K": [0.2, 1.6, null, null], "600 K": [0.19, 1.5, 7.0, null], "900 K": [0.35, 1.2, 6.3, null]}, "b": {"300 K": [0.32, 2.6, null, null], "600 K": [0.31, 2.4, 12, null], "900 K": [0.62, 2.0, 11, null]}, "c": {"300 K": [0.57, 4.1, null, null], "600 K": [0.53, 3.8, 16, null], "900 K": [1.1, 3.1, 13, null]}}, "undoped_seebeck_coefficient_microvolt_per_K": {"300 K": -334, "600 K": -203, "900 K": -158}, "undoped_seebeck_coefficient_with_scattering_by_density_of_states_microvolt_per_K": {"300 K": -590, "600 K": -288, "900 K": -191}, "undoped_seebeck_coefficient_by_axis_microvolt_per_K": {"a": {"300 K": -593, "600 K": -336, "900 K": -269}, "b": {"300 K": -396, "600 K": -241, "900 K": -197}, "c": {"300 K": -240, "600 K": -144, "900 K": -102}}, "undoped_conductivity_over_relaxation_time_1e18_per_ohm_m_s": {"300 K": 0.0014, "600 K": 0.11, "900 K": 0.57}, "undoped_conductivity_over_relaxation_time_by_axis_1e18_per_ohm_m_s": {"a": {"300 K": 0.00062, "600 K": 0.054, "900 K": 0.29}, "b": {"300 K": 0.0011, "600 K": 0.097, "900 K": 0.52}, "c": {"300 K": 0.0025, "600 K": 0.18, "900 K": 0.92}}, "undoped_carriers_of_each_sign_per_cm3": {"300 K": 3000000000000000.0, "600 K": 2.9e+17, "900 K": 2e+18}, "fermi_level_above_the_conduction_band_bottom_eV": {"300 K": [0.03, 0.19, null, null], "600 K": [-0.01, 0.17, 0.46, null], "900 K": [-0.02, 0.12, 0.39, null]}, "conductivity_mass_in_electron_masses": {"300 K": [0.077, 0.1, null, null], "600 K": [0.089, 0.11, 0.24, null], "900 K": [0.12, 0.14, 0.28, null]}, "seebeck_mass_in_electron_masses": {"300 K": [0.07, 0.084, null, null], "600 K": [0.077, 0.09, 0.37, null], "900 K": [0.1, 0.12, 0.39, null]}, "highest_power_factor_over_relaxation_time_1e10_W_per_m_K2_s": {"300 K": 3.0, "600 K": 17, "900 K": 36}, "doping_at_that_power_factor_per_cm3": {"300 K": 9e+19, "600 K": 2e+20, "900 K": 3e+20}, "seebeck_coefficient_at_that_power_factor_microvolt_per_K": {"300 K": -50, "600 K": -106, "900 K": -136}, "with_a_coefficient_of_at_least_100_microvolt_per_K": {"highest_power_factor_over_relaxation_time_1e10_W_per_m_K2_s": {"300 K": 1.0}, "doping_at_that_power_factor_per_cm3": {"300 K": 1e+18}, "seebeck_coefficient_at_that_power_factor_microvolt_per_K": {"300 K": -141}}, "gap_of_these_bands_eV": 0.35}, "ground_state": {"method": "r²SCAN+rVV10", "program": "dft", "energy_above_hull_meV_per_atom": 85, "magnetic_order": "none"}, "notes_on_the_results": {"notes": ["The bands are r²SCAN's, corrected by a fit to HSE06's own levels at 38 k-points. Near the edges the fit misses a point that is left out of it by about 5 meV, on average.", "The bands have a gap of 0.35 eV, against a gap of 0.19 eV in r²SCAN with spin–orbit coupling.", "Within 0.3 eV of their bottom, the conduction bands have minima at Γ (one valley).", "The undoped crystal's own electrons and holes change the coefficient by 10 μV/K or more up to 10¹⁸ per cm³ at 600 K and up to 10¹⁸ at 900 K, and the second set's often at heavier doping and lower temperature too. Those values hang on the gap, and on giving electrons and holes the same relaxation time.", "A null Seebeck coefficient at one doping is where the Fermi level would lie over 0.5 eV beyond the gap, which wasn't calculated.", "The highest power factor is sought among the dopings of 10¹⁷ to 10²¹ per cm³ that give the coefficient the carriers' own sign, and leave the Fermi level within 0.5 eV of the gap. At 300, 600 and 900 K it is still rising at one of those limits. At 300 K its coefficient is under 100 μV/K in size, so the carriers' own conduction of heat would leave a poor thermoelectric."]}, "run_times": {"this_property": ["r²SCAN single point, 2 runs (12 atoms): 17 s (3×3×3 k-mesh) and 32 s (96 k-points) on 4 vCPUs (AMD EPYC).", "r²SCAN single point with band energies (12 atoms, 72 k-points, bands at 76 k-points): 24 s on 16 vCPUs (AMD EPYC).", "r²SCAN single point with band energies, 5 runs (12 atoms, 72 k-points): from 34 s (bands at 7 k-points) to 37 s (bands at 10 k-points) on 4 vCPUs (AMD EPYC), summing to 2.9 min.", "r²SCAN+SOC single point with band energies, 9 runs (12 atoms, 48 k-points): from 22 s (bands at 4 k-points) to 2.5 min (bands at 44 k-points) on 16 vCPUs, summing to 10 min.", "Gaussian-process model of a hybrid's correction to the bands, 3 runs: 1 to 2 s each on 4 vCPUs (AMD EPYC), summing to 5 s.", "HSE06+SOC single point with band energies, 5 runs (12 atoms, 3×3×3 k-mesh, bands at 6 k-points, light settings): 3.9 to 6.0 min each on 32 vCPUs (Intel Xeon), summing to 25 min.", "BoltzTraP2, band interpolation and Boltzmann transport (12 atoms, 16 bands, 243 irreducible k-points): 6 s on 4 vCPUs (AMD EPYC).", "BoltzTraP2, band interpolation and search for valleys (12 atoms, 16 bands, 243 irreducible k-points): 5 s on 4 vCPUs (AMD EPYC).", "Together these used 17 vCPU-hours."]}}